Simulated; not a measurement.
{"formula": "Na2Co(CO3)2", "space_group": "P-1", "property": "band gap", "method": {"name": "HSE06, without phonons or spin–orbit coupling", "program": "dft", "known_error": "In our tests on 44 magnetic insulators of 3d metals, HSE06 missed the measured gap, mostly an edge of absorption, by 0.7 eV on average, and was usually too wide."}, "notes": ["Whether the gap is direct is judged in the zone of the magnetic cell, which is twice as large as the crystal's primitive cell and folds its bands.", "Excitations within a partly filled d shell can absorb light far below this gap.", "The remaining notes are on the crystal's structure and ground state.", "The crystal's structure is within 0.1 Å of space group R-3.", "r²SCAN+U can choose the wrong magnetic order, or give one to a crystal that really has none.", "With a U, an order of the d orbitals can distort a crystal far more than it really does."], "values": {"band_gap_eV": 4.72, "gap_type": "indirect", "least_direct_gap_eV": 4.82, "sizes_of_the_largest_moments_within_atomic_spheres_μB": {"Co": 2.66}}, "structure": {"cell": {"a": 4.921, "b": 4.924, "c": 6.124, "alpha": 66.76, "beta": 66.67, "gamma": 60.18}, "sites": [["Na", "2i", 0.1938, 0.1939, 0.4183], ["Co", "1a", 0, 0, 0], ["C", "2i", 0.4099, 0.4112, 0.7706], ["O", "2i", 0.187, 0.3508, 0.7648], ["O", "2i", 0.3013, 0.8105, 0.2347], ["O", "2i", 0.3498, 0.6997, 0.7652]], "relaxed_in": "r²SCAN+U (U = 2.3 eV on Co)", "starting_structure": "a calculated one, made by putting other elements into a structure from the Materials Project or the Crystallography Open Database and relaxing it with the learned potential PET-OMat"}, "ground_state": {"method": "r²SCAN+U", "program": "dft", "energy_above_hull_meV_per_atom": 3, "band_gap_eV": 3.49, "magnetic_order": "antiferromagnetic"}, "notes_on_the_results": {"notes": ["The remaining notes are on the crystal's structure and ground state.", "The crystal's relaxation began in space group R-3 with 11 atoms in the primitive cell, and didn't keep that symmetry."]}, "run_times": {"this_property": ["HSE06 single point with band energies (22 atoms, 24 k-points, bands at 4 k-points, spin-polarised): 41 s on 16 vCPUs (AMD EPYC)."]}}